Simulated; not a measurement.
{"formula": "Tl2PtBrCl5", "space_group": "I4mm", "property": "electric field gradients and quadrupole couplings", "method": {"name": "r²SCAN+rVV10", "program": "dft", "known_error": "In our tests on 74 crystals, 83 quadrupole couplings of various elements lay typically 10% from the measured ones, and within 25% four times in five, though small ones can be far off."}, "notes": ["The gradients are for atoms at rest. Vzz is the tensor's principal value of largest size. A coupling is the size of eQVzz/h, for the isotope's tabulated quadrupole moment Q (Stone, IAEA, INDC(NDS)-0833, 2021). A site's number counts its element's sites in the structure's order.", "Spin–orbit coupling is left out, which can move the gradients at and beside Tl and Pt. In our tests it moved some heavy elements' by next to nothing, and Bi's in Bi₂Se₃ by over half.", "We haven't compared a gradient at Tl with measurement, so the known error doesn't cover it.", "The remaining notes are on the crystal's structure and ground state.", "In our tests on compounds of Rh, Ir, Pd, Pt or Au with oxygen or a halogen, the gap in r²SCAN+rVV10 was typically 30 to 50% narrower than HSE06's, which may itself be too wide."], "values": {"sites": {"Tl": {"Vzz_1e21_V_per_m2": -2.66, "asymmetry": 0.11}, "Pt": {"Vzz_1e21_V_per_m2": null}, "Br": {"Vzz_1e21_V_per_m2": 55.0, "asymmetry": 0.0, "isotope": "79Br", "quadrupole_coupling_size_MHz": 410, "highest_NQR_line_MHz": 205}, "Cl1": {"Vzz_1e21_V_per_m2": 25.0, "asymmetry": 0.0, "Vzz_axis": "along c (towards a neighbouring Pt)", "isotope": "35Cl", "quadrupole_coupling_size_MHz": 49.5, "highest_NQR_line_MHz": 24.7}, "Cl2": {"Vzz_1e21_V_per_m2": 25.9, "asymmetry": 0.01, "Vzz_axis": "at right angles to c (towards a neighbouring Pt)", "isotope": "35Cl", "quadrupole_coupling_size_MHz": 51.1, "highest_NQR_line_MHz": 25.5}}}, "structure": {"cell": {"a": 6.909, "c": 9.809}, "sites": [["Tl", "4b", 0, 0.5, 0], ["Pt", "2a", 0, 0, 0.2491], ["Br", "2a", 0, 0, 0.4992], ["Cl", "2a", 0, 0, 0.0102], ["Cl", "8c", 0.2382, 0.2382, 0.2498]], "relaxed_in": "r²SCAN+rVV10", "starting_structure": "a calculated one from the Alexandria database"}, "ground_state": {"method": "r²SCAN+rVV10", "program": "dft", "energy_above_hull_meV_per_atom": 3, "magnetic_order": "none"}, "notes_on_the_results": {"notes": ["In 10²¹ V/m², Vzz comes out as +1.22 (asymmetry 0.00) at Pt. That isn't given as a value, since it's what is left of large parts that cancel, on which our codes have disagreed.", "By Löwdin's projections, Cl1's p orbital along the axis of Vzz holds 1.53 electrons, and the two across it 1.90 each on average; Cl2's p orbital along the axis of Vzz holds 1.52 electrons, and the two across it 1.91 each on average. These counts move charge from anions to cations, so they compare only between sites with like neighbours, and to about 0.03 electron. In our tests such counts followed large changes of a gradient, but not always those of about 10%."]}, "run_times": {"this_property": ["r²SCAN+rVV10 single point with electric field gradients (9 atoms, 200 k-points): 21 s on 4 vCPUs (Intel Xeon).", "r²SCAN+rVV10 single point (9 atoms, 200 k-points): 26 s on 4 vCPUs (Intel Xeon).", "Together these used 3.1 vCPU-minutes."]}}